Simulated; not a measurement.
{"formula": "Ti2O3", "space_group": "R-3c", "property": "sound speeds, the Debye temperature, and rough estimates of the thermal conductivity", "method": {"name": "Christoffel's equation for sound, starting from the crystal as relaxed in LAK", "program": "VASP 6.6.1", "run_in": "LAK", "by_quantity": ["Debye temperature, longitudinal speed of sound, transverse speed of sound: LAK, from the elastic constants"], "in_general": "The elastic constants, from strained cells in the ground state's own method, give the speeds and the Debye temperature. Cahill's model gives the conductivity of a glass, and Slack's formula a rough one for the crystal, with no scattering calculated and the anharmonicity guessed from Poisson's ratio. In our test on 51 measured crystals, with r²SCAN's elastic constants, Slack's was typically off by a factor of 2.6, either way. The ground state's own program gives the stresses. Our own scripts fit the elastic constants to them, and apply the published formulas.", "caveats": ["The ground state's runs didn't search the filling of the open d or f shell, so a state of lower energy, perhaps with a gap, may have been missed."]}, "structure": {"cell": {"a": 5.162, "c": 13.794}, "sites": [["Ti", "12c", 0, 0, 0.1552], ["O", "18e", 0.3142, 0, 0.25]], "relaxed_in": "LAK", "starting_structure": "a measured one from the Crystallography Open Database"}, "values": {"longitudinal_sound_speed_of_a_polycrystal_in_km/s": 8.46, "shear_sound_speed_of_a_polycrystal_in_km/s": 4.4, "Debye_mean_of_the_sound_speeds_in_km/s": 4.92, "highest_sound_speed_in_any_direction_in_km/s": 8.72, "lowest_sound_speed_in_any_direction_in_km/s": 3.8, "acoustic_impedance_of_a_polycrystal_in_MRayl": 38.0, "Debye_temperature_from_the_elastic_constants_in_K": 666, "least_lattice_thermal_conductivity_at_300_K_by_Cahill's_model_in_W/(m_K)": 1.45, "lattice_thermal_conductivity_at_300_K_by_Slack's_formula_in_W/(m_K)": null}, "notes_on_the_results": {"notes": ["Sound, from the elastic constants by VASP's LAK: in a polycrystal 8.46 km/s lengthwise and 4.40 in shear, from a bulk modulus of 205 GPa, a shear modulus of 87.3 GPa and a density of 4.50 g/cm³. Its acoustic impedance is 38.0 MRayl.", "The three waves' speeds in km/s are 8.56, 4.77 and 4.59 along a; 7.69, 4.66 and 4.66 along c. Over all directions they range from 3.80 to 8.72.", "Debye temperature: 666 K, from a mean speed of 4.92 km/s, which is over the single crystal's directions and weights the slowest waves most.", "Cahill's model gives 1.45 W/(m K) at 300 K for the conductivity that its lattice would have as a glass, which is roughly the least that it could have.", "In LAK it is a metal, whose electrons carry and scatter heat, so Slack's estimate is left out."]}, "run_times": {"this_calculation": ["The learned potential PET-OMat, finite-difference Hessian to precondition DFT's relaxation, 9 runs (20 atoms): 11 to 14 s each on 4 vCPUs (AMD EPYC), summing to 1.8 min.", "VASP, LAK relaxation in a fixed cell for the elastic constants, 9 runs (20 atoms, 770 k-points, spin-polarised): from 2.0 h (3 steps) to 7.4 h (7 steps) on 32 vCPUs (AMD EPYC), summing to 39 h.", "Together these used 1260 vCPU-hours."]}}